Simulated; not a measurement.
{"property": "binding of a point defect to a dislocation", "host": "InP", "host_structure": "zinc-blende", "dislocation": "perfect screw dislocation", "burgers_vector": "1/2⟨110⟩, 4.18 Å long", "line": "⟨110⟩", "form": "glide set, reconstructed with a double period, which in r²SCAN lies 0.01 eV/Å above the lowest form found", "defect": "N in place of P", "series": ["Substitutes for P, and its vacancy, at the perfect screw dislocation (glide set) in InP, by defect", "N in place of P at the dislocations of InP, by dislocation"], "definition": "The defect's energy in the perfect crystal less that at its best place found at the core, each over the same cell without it, so that a positive value means attraction. The defect is defined by the atoms added and removed, and may take any shape. The main value has the Fermi level at the middle of each method's own gap, and on each side the charge that HSE06 makes stable there, among those found. The cores' own bands keep their filling.", "cell": "A periodic cell of 576 atoms, 16.7 Å long along the line, has two straight dislocations of opposite sign. Each lies 20 Å from the nearest other, and the cell was strained to cancel its mean stress, except along the line. They were begun undissociated, and the cell is too small for widely split partials. One dislocation takes the defect.", "method": "Plane-wave PAW DFT in our DFT code, at 0 K, with no vibrations or spin–orbit coupling. Every run has a cutoff of 330 eV (the middle of its fade, and below the program's default for many elements) and Gaussian smearing of 0.01 eV. r²SCAN relaxed the structures, at its own lattice. The values in HSE06 and a dielectric-dependent r²SCAN hybrid (10.3% exact exchange, which is 1/ε∞ in r²SCAN) are single points on those. Each supercell's energy follows our DFT code's search for lower electronic states, magnetic ones included. The reference is a perfect supercell of 576 atoms with the same length along the line. Forces are under 0.02 eV/Å, at the k-point (¼, ¼, ¼). Charged cells have Kumagai and Oba's correction, with r²SCAN's static permittivity (a mean of 12.7), and the two cells are aligned by the potential at the atoms farthest from the cores. A charge counts only where our own test finds its carriers bound to the defect, and not spread through the cell or along a core. A carrier that only a hybrid's own relaxation would trap is missed.", "search": "At the core the learned potential PET-MAD made 62 relaxations, from unlike sites and from random leaps. At each charge of the main search another learned potential relaxed 42 starts. DFT relaxed 30 structures: the lowest of those and some sites picked for their strain or bonding, and at other charges its own lowest and some with a bond opened. The perfect crystal was searched likewise, with 5 in DFT.", "known_errors": "This kind of calculation missed its small check against measurements. In Si, r²SCAN binds neutral O 44% and neutral B 90% more strongly than measured, and neutral Au 53% more weakly, though measurements average over sites. A weaker check of sites, mostly against images of nitride alloys, passed with 9 of 10: in eight cases in GaN, AlN and diamond (four from one experiment) r²SCAN puts the solute on the observed side of the core, as its size alone would, and in GaN it picks the dislocation that gathers more Al, but not the one that gathers more Mg. Binding energies in other hosts, and the charge levels, are unchecked. In 15 repeats, a cell with 1.8 times the atoms changed r²SCAN's binding by 0.025 eV (3%) on average, and by up to 0.08 eV (20%) for a charged dopant in GaAs. In 5, a longer line changed it by 0.016 eV (1%) on average. In 29 random cases, two searches from different seeds, one twice as wide and neither with exchanges of atoms, gave main values within 0.05 eV in 25. For a vacancy and an interstitial in SiC they differed by 0.6 and 0.7 eV (19 and 66%). In 6 cases the energy at some charge differed by over 0.1 eV, so the other charges and the levels are less sure. On 67 bindings in 14 semiconductors, r²SCAN in VASP differed by 0.024 eV (2%) on average, and at most by 0.18 eV (43%), for Cu in InP. That leaves out five in which VASP ended in another spin state, and those in which it gave no value. In 58 tests of r²SCAN, PBEsol and RPBE on small cells, these settings gave forces within 0.5% of those at 600 eV with the default cores.", "charge": {"at_the_core": 0, "in_the_perfect_crystal": 0}, "binding_energy_eV": {"r²SCAN": 0.33, "HSE06": 0.35, "dielectric-dependent r²SCAN hybrid": 0.35}, "agreement": "All find attraction. They span 0.02 eV, or 6% of their mean size.", "by_charge": {"+2": {"r²SCAN at the core": "4 In at 2.21–2.26 Å, 0.0 μB, but not stable while the clean core is neutral, so the core itself may hold these carriers", "r²SCAN in the perfect crystal": "leaves holes in a band"}, "+1": {"r²SCAN at the core": "1 P + 2 In at 1.65–2.26 Å, 1.0 μB, but not stable while the clean core is neutral, so the core itself may hold these carriers", "r²SCAN in the perfect crystal": "not calculated"}, "0": {"r²SCAN at the core": "4 In at 2.20–2.27 Å, 0.0 μB", "r²SCAN in the perfect crystal": "4 In at 2.25 Å, 0.0 μB", "binding_eV": {"r²SCAN": 0.33, "HSE06": 0.35}}, "−1": {"r²SCAN at the core": "3 In at 2.10–2.14 Å, 1.0 μB, but not stable while the clean core is neutral, so the core itself may hold these carriers", "r²SCAN in the perfect crystal": "4 In at 2.24 Å, 0.9 μB, and metastable, as freeing carriers to a band gains 0.40 eV"}, "−2": {"r²SCAN at the core": "3 In at 2.07–2.08 Å, 0.0 μB, but not stable while the clean core is neutral, so the core itself may hold these carriers", "r²SCAN in the perfect crystal": "leaves electrons in a band"}}, "charge_levels": {"about": "Transitions between the charges that count, in eV above the perfect crystal's valence edge, so with no shallow, hydrogen-like ones. HSE06 has only the charges that r²SCAN makes stable, or nearly so, in or near its gap, at the core or in the crystal. The core's are given only within the window in which the clean core stays neutral, as judged by the clean array's bands and by opening a bond to trap two carriers.", "r²SCAN": {"crystal's_gap": 1.03, "in_the_perfect_crystal": "none found", "window": [0.25, 0.93], "at_the_core": "none found", "binding_eV_with_the_Fermi_level_at_the_window's_ends": [0.34, 0.33]}, "HSE06": {"crystal's_gap": 1.36, "in_the_perfect_crystal": "none found", "window": [0.55, 1.25], "at_the_core": "none found", "binding_eV_with_the_Fermi_level_at_the_window's_ends": [0.36, 0.35]}}, "by_place": {"about": "r²SCAN's binding at each unlike place that it relaxed, with the charge 0 there and in the perfect crystal.", "columns": ["x from the core's middle (Å)", "y", "the clean site's volume (% over the crystal's)", "nearest atoms", "binding (eV)"], "rows": [[3.9, -0.2, -4.2, "4 In at 2.20–2.27 Å", 0.33], [1.5, -3.7, -3.9, "4 In at 2.21–2.26 Å", 0.31], [-3.7, 0.0, -0.4, "4 In at 2.22–2.26 Å", 0.14], [-0.2, -0.7, -3.9, "1 P + 2 In at 1.66–2.19 Å", 0.11], [0.5, -0.4, -3.9, "3 In at 2.07–2.12 Å", 0.08], [-10.6, -10.3, 0.0, "4 In at 2.25 Å", 0.0, "between the dislocations"], [-1.3, 3.4, 3.9, "4 In at 2.23–2.29 Å", -0.16], [1.5, -3.5, -3.9, "4 In at 2.23–2.29 Å", -0.24], [0.4, -0.4, -3.9, "1 P + 2 In at 1.78–2.30 Å", -0.33]]}, "structures_in_r²SCAN": {"about": "Of the main states. Atoms are given in Å from the guest, with z along the line, and at the core y normal to {111}. The crystal's nearest neighbours are 2.56 Å apart. A Löwdin charge depends on its basis, and suits only a comparison of the two places.", "clean_core": {"period_ang": 8.35, "in_8.35_ang_of_line": {"rings_of_3_4_5_or_7_atoms": {"5": 4, "7": 8}, "atoms_without_their_four_usual_neighbours": {"In bonded to 1 In and 3 P": 2, "P bonded to 3 In and 1 P": 2}}, "shortest_and_longest_bonds_ang": {"In–P": [2.52, 2.69], "P–P": [2.26, 2.26], "In–In": [2.95, 2.95]}, "least_and_greatest_bond_angle_deg": [90, 128]}, "at_the_core": {"ang_from_the_core's_middle": 3.9, "clean_site's_Voronoi_volume_percent_over_the_crystal's": -4.2, "clean_site's_neighbours": {"In": 4}, "electron's_potential_energy_at_the_clean_site_over_the_far_atoms'_eV": 0.09, "nearest_atoms": "4 In at 2.20–2.27 Å", "ang_off_its_site": 0.07, "host_atoms_that_moved_over_0.3_bonds": 0, "Lowdin_charge_e": -0.82, "moment_added_to_the_cell_muB": 0.0, "atoms": ["N 0.00 0.00 0.00", "In 2.05 0.79 0.12", "In -1.12 0.80 -1.74", "In -0.02 -2.23 -0.29", "In -1.20 0.74 1.78", "P -3.50 -0.11 0.80", "P -3.50 -0.10 -1.45", "P -1.45 3.34 -1.25", "P 1.13 -3.29 1.75", "P 3.38 0.03 -1.98", "P 2.10 3.36 0.54", "P 3.38 0.04 2.17", "P -0.25 0.02 -4.11", "P -0.24 0.03 4.11", "P -2.30 -3.46 -0.65", "P 1.12 -3.31 -2.37", "P -1.48 3.24 2.81"]}, "in_the_perfect_crystal": {"nearest_atoms": "4 In at 2.25 Å", "ang_off_its_site": 0.0, "host_atoms_that_moved_over_0.3_bonds": 0, "Lowdin_charge_e": -0.81, "moment_added_to_the_cell_muB": 0.0, "relaxation_volume_from_the_cell's_pressure_ang3": -25.2, "atoms": ["N 0.00 0.00 0.00", "In 0.00 -2.25 0.00", "In 2.12 0.75 0.00", "In -1.06 0.75 1.84", "In -1.06 0.75 -1.84", "P -1.18 3.33 -2.04", "P -1.18 3.33 2.04", "P 1.18 -3.33 -2.04", "P -3.53 0.00 -2.04", "P -3.53 0.00 2.04", "P 3.53 0.00 -2.04", "P 3.53 0.00 2.04", "P 1.18 -3.33 2.04", "P 2.36 3.33 0.00", "P -2.35 -3.33 0.00", "P 0.00 0.00 4.09", "P 0.00 0.00 -4.09"]}}, "run_times": ["r²SCAN relaxation of the host alone in the dipole's cell, with a search for lower electronic states, in our DFT code (576 atoms): 54 s on one H200.", "a search of a defect's sites and shapes, with the learned potential PET-MAD, 2 runs (576 atoms): 258 to 343 s each on 16 vCPUs (AMD EPYC).", "r²SCAN relaxation of the defect in the dipole's cell, with a search for lower electronic states, in our DFT code, 30 runs (576 atoms): 51 to 414 s each on one H100.", "relaxations with a learned potential, and not DFT, 9 runs (576 atoms): 3 to 13 s each on one shared H100.", "r²SCAN relaxation of the host after the guest has left, in the dipole's cell, with a search for lower electronic states, in our DFT code, 4 runs (576 atoms): 58 to 73 s each on one H100.", "HSE06 single point of the defect in the dipole's cell, with a search for lower electronic states, in our DFT code, 3 runs (576 atoms): 115 to 129 s each on one H100.", "HSE06 single point of the host alone in the dipole's cell, with a search for lower electronic states, in our DFT code (576 atoms): 109 s on one H200.", "r²SCAN relaxation of carriers that the clean core traps, in the dipole's cell, with a search for lower electronic states, in our DFT code, 3 runs (576 atoms): 59 to 450 s each on one H200.", "r²SCAN relaxation of carriers that the clean core traps, in the dipole's cell, with a search for lower electronic states, in our DFT code (576 atoms): 65 s on one H100.", "HSE06 single point of carriers that the clean core traps, in the dipole's cell, with a search for lower electronic states, in our DFT code, 2 runs (576 atoms): 107 to 114 s each on one H200.", "dielectric-dependent r²SCAN hybrid single point of the defect in the dipole's cell, with a search for lower electronic states, in our DFT code (576 atoms): 168 s on one H100.", "dielectric-dependent r²SCAN hybrid single point of the host alone in the dipole's cell, with a search for lower electronic states, in our DFT code (576 atoms): 151 s on one H100.", "r²SCAN relaxation of the host alone in the perfect supercell, with a search for lower electronic states, in our DFT code (576 atoms): 46 s on one H100.", "r²SCAN relaxation of the defect in the perfect supercell, with a search for lower electronic states, in our DFT code, 5 runs (576 atoms): 49 to 78 s each on one H100.", "HSE06 single point of the defect in the perfect supercell, with a search for lower electronic states, in our DFT code (576 atoms): 132 s on one H100.", "HSE06 single point of the host alone in the perfect supercell, with a search for lower electronic states, in our DFT code (576 atoms): 111 s on one H200.", "dielectric-dependent r²SCAN hybrid single point of the defect in the perfect supercell, with a search for lower electronic states, in our DFT code (576 atoms): 168 s on one H100.", "dielectric-dependent r²SCAN hybrid single point of the host alone in the perfect supercell, with a search for lower electronic states, in our DFT code (576 atoms): 148 s on one H200."]}